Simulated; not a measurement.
{"formula": "BaCO3", "space_group": "R3m", "property": "band gap", "method": {"name": "HSE06, without phonons or spin–orbit coupling, but for the values that name the coupling", "program": "dft"}, "notes": ["HSE06's band edges were sought on its k-mesh, at points where the ground state's bands lie at or near their edges, and where its own levels pointed to a narrower gap. So a place that symmetry doesn't fix is usually taken from those bands, and is only rough.", "Coordinates of k are in the reciprocal axes of the conventional cell.", "The remaining notes are on the crystal's structure and ground state.", "A real form can lie above another if it is made at high pressure or temperature. DFT can also misrank two forms, as r²SCAN puts rutile above anatase, and hcp Co above bcc."], "structure": {"cell": {"a": 5.359, "c": 9.034}, "sites": [["Ba", "3a", 0, 0, 0], ["C", "3a", 0, 0, 0.4413], ["O", "9b", 0.1388, 0.8612, 0.4384]], "relaxed_in": "r²SCAN", "starting_structure": "a calculated one from the Materials Project"}, "values": {"band_gap_eV": 6.42, "gap_type": "indirect", "valence_top_at": "zone-boundary point k = (0, 0, 1.5)", "conduction_bottom_at": "near k = (0, 0, 0.3)", "least_direct_gap_eV": 6.6, "least_direct_gap_at": "near k = (0, 0, 0.3)", "band_gap_with_spin_orbit_eV": 6.42}, "ground_state": {"method": "r²SCAN", "program": "dft", "energy_above_hull_meV_per_atom": 21, "band_gap_eV": 5.21, "magnetic_order": "none"}, "notes_on_the_results": {"notes": ["Spin–orbit coupling doesn't change the gap in r²SCAN on this structure, and so is taken not to change HSE06's.", "The remaining notes are on the crystal's structure and ground state.", "The crystal lies 21 meV per atom above another structure of this formula, a measured one (COD 9013804) in space group Pnma."], "on_the_method": {"known_error": "In our tests on 19 crystals other than halides to which it gave over 6 eV, HSE06 missed the measured gap, mostly an edge of absorption, by 0.65 eV on average, and was usually too narrow."}}, "run_times": {"this_property": ["HSE06 single point with band energies (5 atoms, 72 k-points, bands at 2 k-points): 6 s on 16 vCPUs (Intel Xeon).", "r²SCAN+SOC single point with band energies (5 atoms, 175 k-points, with a search for the band edges over many further k-points): 8 s on 16 vCPUs (AMD EPYC).", "Together these used 3.7 vCPU-minutes.", "Of these, the runs added for a study of the band edges with spin–orbit coupling (methods run: r²SCAN+SOC) used 2.1 vCPU-minutes.", "A calculation may also rest on runs that weren't added for it."]}}